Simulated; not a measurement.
{"formula": "V3Co", "space_group": "Pm-3n", "property": "Raman spectrum", "method": {"name": "harmonic modes at Γ, from force constants by perturbation theory in r²SCAN", "program": "The DFT code, with our own scripts for the modes and their symmetries", "known_error": "In our tests on 8 metals, half of 23 measured Raman lines were met within 2.1%, but three were 13 to 15% off."}, "notes": ["The lines' areas aren't calculated.", "The k-points can move a metal's low modes far: in our tests a denser mesh raised one by half in one metal, and made a large imaginary one real in another."], "caution": "Some of these results are doubtful; see the notes after them.", "structure": {"cell": {"a": 4.616}, "sites": [["V", "6c", 0.25, 0, 0.5], ["Co", "2a", 0, 0, 0]], "relaxed_in": "r²SCAN", "starting_structure": "a calculated one from the Materials Project"}, "values": {"lines_allowed_by_symmetry": 2, "strongest_line_cm-1": null, "strongest_line_percent_of_area": null, "strongest_line_efficiency_1e-9_per_cm_per_sr": null, "total_efficiency_1e-9_per_cm_per_sr": null, "lines": [{"frequency_cm-1": 293, "symmetry": "T2g", "kinetic_energy_and_motion": "V 100%"}, {"frequency_cm-1": 363, "symmetry": "Eg", "kinetic_energy_and_motion": "V 100%"}], "optical_modes_by_where_symmetry_allows_them": {"Raman": "Eg + T2g", "infrared": "2T1u", "neither Raman nor infrared": "A2g + T1g + 2T2u"}}, "ground_state": {"method": "r²SCAN", "program": "dft", "energy_above_hull_meV_per_atom": 0, "magnetic_order": "none"}, "notes_on_the_results": {"notes": ["In r²SCAN the crystal has no gap, so any laser would be in resonance.", "A separate calculation of its harmonic spectrum, by frozen waves, found no imaginary mode at its own wavevectors."]}, "run_times": {"this_property": ["r²SCAN DFPT Γ-point phonons with their ground state (8 atoms, 11×11×11 k-mesh): 5.4 min on 16 vCPUs (AMD EPYC)."]}}